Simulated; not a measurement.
{"formula": "PdSb2", "space_group": "Pa-3", "property": "electron–phonon coupling and superconductivity", "method": {"name": "Harmonic phonons and their coupling to the electrons by linear response in PBEsol, with spin–orbit coupling, and then the isotropic Eliashberg equations, with an assumed μ* of 0.13, the conventional value (arXiv:cond-mat/9604124), which we take at the phonons' root mean square energy", "program": "dft", "known_error": "In our tests on 11 heavy superconductors it gave 0.4 to 3.4 times the measured transition temperatures, and typically 0.8 times."}, "notes": ["The mesh of phonons stands for a supercell 11 Å wide. The electrons' smearing of 0.4 eV, with which the phonons were calculated, can hide a weak charge-density wave. For the sums over the Fermi surface, the phonons and their coupling were interpolated onto a much denser mesh.", "With an eighth of the points on the mesh for the Fermi surface, λ comes out within 1%. The full mesh's density of states is within 3% of the converged one. The phonons' own mesh wasn't refined. At q = (0.5, 0, 0) and q = (0.5, 0.5, 0.5) in the reciprocal axes of the cell that is given, where a distortion would double the primitive cell, the phonons are merely interpolated, so an instability there could be missed.", "A transition temperature of zero means that none was found down to 0.1 K.", "It's in PBEsol since we don't run r²SCAN's linear response with spin–orbit coupling."], "caution": "Some of these results are doubtful; see the notes after them.", "structure": {"cell": {"a": 6.525}, "sites": [["Pd", "4a", 0, 0, 0], ["Sb", "8c", 0.3741, 0.3741, 0.3741]], "relaxed_in": "r²SCAN", "starting_structure": "a measured one from the Crystallography Open Database"}, "values": {"electron_phonon_coupling_lambda": 0.29, "lambda_by_the_element_that_moves": {"Pd": 0.08, "Sb": 0.21}, "three_lowest_branches_share_of_lambda_percent": 24, "most_strongly_coupled_share_of_the_zone_that_gives_half_of_lambda_percent": 35, "superconducting_temperature_K": 0.0, "superconducting_temperature_at_other_mu_star_K": {"0.10": 0, "0.16": 0}, "superconducting_temperature_anisotropic_K": 0.0, "sommerfeld_coefficient_with_phonon_enhancement_mJ_per_K2_per_mol_of_formula_units": 2.7, "states_of_both_spins_at_fermi_level_per_eV_per_atom": 0.3, "plasma_energy_eV": 2.8, "root_mean_square_fermi_speed_1e6_m_per_s": 0.48, "coupling_weighted_logarithmic_mean_phonon_energy_meV": 11, "coupling_weighted_root_mean_square_phonon_energy_meV": 14, "lambda_times_mean_square_phonon_energy_meV2": 60, "phonon_energy_below_which_half_of_lambda_lies_meV": 12, "highest_phonon_energy_meV": 24}, "measured": ["The measured resistivity is about 75.9 μΩ cm, at 300 K, by four-probe measurement, on a single crystal (Chapai et al., arXiv:1904.08014, 2019).", "A measured resistivity includes scattering by defects, and in a magnet by spins.", "Measured: superconducting temperature 1.25 K."], "ground_state": {"method": "r²SCAN", "program": "dft", "energy_above_hull_meV_per_atom": 0, "magnetic_order": "none"}, "notes_on_the_results": {"notes": ["The values aren't for the structure given, but for the one to which it relaxes again in PBEsol without spin–orbit coupling, where its volume is 2.7% smaller."]}, "run_times": {"this_property": ["PBEsol single point, 2 runs (12 atoms): 8 s (32 k-points) and 13 s (432 k-points) on 4 vCPUs (Intel Xeon).", "PBEsol relaxation (12 atoms, 128 k-points, 5 steps): 14 s on 4 vCPUs (Intel Xeon 6975P-C).", "PBEsol+SOC DFPT electron–phonon coupling with its ground state, Boltzmann resistivity and Eliashberg equations (12 atoms, 108 k-points, 4-point q-mesh, 2,048-point fine k- and q-mesh): 2.1 h on 60 vCPUs (Intel Xeon).", "Together these used 125 vCPU-hours."]}}